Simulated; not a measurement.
{"formula": "Ca6PS4", "space_group": "Cmcm", "property": "band gap", "method": {"name": "HSE06, without phonons or spin–orbit coupling", "program": "dft", "known_error": "We have no test on such magnets, and in our tests on 44 magnetic insulators of 3d metals HSE06 missed the measured gap by 0.7 eV on average."}, "notes": ["The least direct gap is taken within one spin.", "Coordinates of k are in the reciprocal axes of the conventional cell.", "The remaining notes are on the crystal's structure and ground state.", "r²SCAN can give a metal moments that are too large, or that the real one lacks, and can choose the wrong order."], "caution": "The crystal's structure or ground state is in some doubt; see the notes after the results.", "values": {"band_gap_eV": 0.19, "gap_type": "between opposite spins", "valence_top_at": "zone-boundary point k = (0, 1, 0)", "conduction_bottom_at": "zone-boundary point k = (0, 1, 0)", "least_direct_gap_eV": 0.27, "least_direct_gap_at": "zone-boundary point k = (0, 1, 0)"}, "structure": {"cell": {"a": 4.035, "b": 13.181, "c": 20.225}, "sites": [["Ca", "4a", 0, 0, 0], ["Ca", "4c", 0, 0.1817, 0.25], ["Ca", "8f", 0, 0.2735, 0.5859], ["Ca", "8f", 0, 0.4532, 0.1687], ["P", "4c", 0, 0.8396, 0.25], ["S", "8f", 0, 0.0924, 0.1243], ["S", "8f", 0, 0.3621, 0.0437]], "relaxed_in": "r²SCAN", "starting_structure": "a calculated one from the Alexandria database"}, "ground_state": {"method": "r²SCAN", "program": "dft", "energy_above_hull_meV_per_atom": 53, "band_gap_eV": 0.0, "magnetic_order": "ferromagnetic", "kind_of_order_is_decided_in_this_method": false}, "notes_on_the_results": {"notes": ["The valence top is in the majority spin, and the conduction bottom in the other.", "The remaining notes are on the crystal's structure and ground state.", "The magnetic order is undecided, since a rougher run with opposed spins, which are slight within the atomic spheres, ended near or below parallel spins and wasn't followed up.", "The ground state's bands, in r²SCAN, touch or overlap only slightly, and that functional can close a real gap."]}, "run_times": {"this_property": ["HSE06 single point with band energies, 3 runs (22 atoms, 40 k-points, bands at 4 k-points, spin-polarised): 49 to 92 s each on 32 vCPUs (Intel Xeon), summing to 3.4 min."]}}